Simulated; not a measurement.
{"formula": "KZnP", "space_group": "P-6m2", "property": "effective masses", "method": {"name": "r²SCAN+rVV10 without spin–orbit coupling or phonons, as the bare bands' conductivity masses, averaged over each edge's carriers at 300 K", "program": "The DFT code and BoltzTraP2 26.3.1", "known_error": "In our tests against HSE06 with spin–orbit coupling, r²SCAN's mean masses were 8% off for the electrons of 12 semiconductors and 13% off for the holes of nine, which were mostly too light."}, "notes": ["A carrier's mass is the harmonic mean over directions.", "The distance to the next band is the least at one k-point, among the states within 0.1 eV of the edge.", "Spin–orbit coupling splits a degenerate valence top, and can make the holes' density-of-states mass lighter.", "The remaining notes are on the crystal's structure and ground state.", "The gap in r²SCAN+rVV10 is typically 20 to 30% too narrow, by our tests."], "caution": "Some of these results are doubtful; see the notes after them.", "structure": {"cell": {"a": 4.04, "c": 5.06}, "sites": [["K", "1a", 0, 0, 0], ["Zn", "1d", "1/3", "2/3", 0.5], ["P", "1f", "2/3", "1/3", 0.5]], "relaxed_in": "r²SCAN+rVV10", "starting_structure": "a calculated one from the Alexandria database"}, "values": {"electron_mass_mₑ": 0.56, "electron_masses_by_direction_mₑ": {"in the ab plane": 0.53, "along c": 0.61}, "electron_density_of_states_mass_mₑ": 1.4, "effective_density_of_conduction_states_at_300_K_per_cm3": 4.1e+19, "conduction_bottom_at": "L", "distance_to_the_next_conduction_band_eV": 1.41, "hole_mass_mₑ": 0.45, "hole_masses_by_direction_mₑ": {"in the ab plane": 0.31, "along c": 8.9}, "hole_density_of_states_mass_mₑ": 1.4, "effective_density_of_valence_states_at_300_K_per_cm3": 4e+19, "valence_top_at": "A", "distance_to_the_next_valence_band_eV": 0.0}, "ground_state": {"method": "r²SCAN+rVV10", "program": "dft", "energy_above_hull_meV_per_atom": 8, "magnetic_order": "none"}, "notes_on_the_results": {"notes": ["Two bands meet at the valence top, to within 5 meV.", "HSE06 puts the conduction bottom at Γ, so the electrons' masses may differ from these.", "The remaining notes are on the crystal's structure and ground state.", "The crystal lies 8 meV per atom above another structure of this formula, a measured one (COD 7221374) in space group P6_3/mmc."]}, "run_times": {"this_property": ["r²SCAN+rVV10 single point with band energies, 6 runs (3 atoms, 180 k-points): from 6 s (bands at 222 k-points) to 10 s (bands at 320 k-points) on 4 vCPUs (Intel Xeon), summing to 50 s.", "BoltzTraP2, band interpolation and Boltzmann transport (3 atoms, 3 bands, 646 irreducible k-points): 55 s on 4 vCPUs (Intel Xeon).", "Together these used 7.0 vCPU-minutes."]}}